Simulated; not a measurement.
{"formula": "CsHoCdTe3", "space_group": "Cmcm", "property": "point defect", "of": {"defect": "In on Cd's site"}, "method": {"name": "DD-RSH-CAM supercell at one k-point, with the atoms held where r²SCAN+rVV10 left them after a search in PBEsol, and corrected for its size", "program": "VASP 6.6.1, with our DFT code for the band gap and the permittivities, and pydefect 0.10.1 for the correction", "known_error": "Seventeen donors' levels were 0.19 eV from measured ones on average, but the six deeper than 0.1 eV were 0.4 off and the worst 1.7."}, "notes": ["Charges from +1 to −1 were calculated, in a supercell of 48 atoms whose images lie 10.7 Å apart. There, at one mean-value k-point, away from Γ, VASP relaxed eleven defect structures with PBEsol, and then, with r²SCAN+rVV10, the best at each charge that the defect held. A relaxation stops, often at its first step in the second functional, once it is predicted to gain under 4 meV more in the first or 8 meV in the second, and that gain is counted. One that runs out of steps may have up to 50 meV left. The size correction (after Kumagai and Oba) uses a static permittivity of 7.3 to 14.3 by axis.", "VASP then ran DD-RSH-CAM on four of the defect's structures and on the perfect cell, with the atoms held. Those are the states that were stable in r²SCAN or might become so, and the hybrid hasn't tested any other charge. The valence-band top is the perfect cell's highest level, moved by r²SCAN's step from its k-point to the true top, and the gap of 2.5 eV is DD-RSH-CAM's by our DFT code. These values leave out spin–orbit coupling, which narrows the ground state's gap by 0.25 eV. The 4f electrons of Ho are held in the core, so any band edge, level or trapping that they would bring is left out. DD-RSH-CAM's share of exact exchange falls from 100% at short range to 16% at long range, which is the inverse of the crystal's electronic permittivity, and is half way between at 0.4 Å.", "Only the nearest neighbours are listed, so longer bonds may be left out.", "The remaining notes are on the crystal's structure and ground state.", "Ho is calculated as trivalent, with its 4f electrons held in the core, so their moment and levels are left out. Its PAW file is pslibrary's, regenerated with an added f projector that was set by agreement with VASP.", "The gap in r²SCAN+rVV10 is typically 20 to 30% too narrow, by our tests.", "With spin–orbit coupling a gap in r²SCAN+rVV10 is usually too narrow, so it needn't be nearer the real one than the gap without.", "The ground state's values with spin–orbit coupling are our DFT code's without it, plus the changes that VASP finds in r²SCAN, since our DFT code can't add it with our PAW files that hold 4f electrons in the core."], "caution": "Some of these results are doubtful; see the notes after them.", "values": {"host_band_gap_eV": 2.55, "stable_charges": [1, -1], "transition_levels": [{"charges": "+1/-1", "above_valence_band_eV": 1.99, "below_conduction_band_eV": 0.56}]}, "structure": {"cell": {"a": 4.476, "b": 16.729, "c": 11.731}, "sites": [["Cs", "4c", 0, 0.2512, 0.25], ["Ho", "4a", 0, 0, 0], ["Cd", "4c", 0, 0.5414, 0.25], ["Te", "4c", 0, 0.936, 0.25], ["Te", "8f", 0, 0.3758, 0.5442]], "relaxed_in": "r²SCAN+rVV10", "starting_structure": "a measured one from the Crystallography Open Database"}, "ground_state": {"method": "r²SCAN+rVV10", "program": "our DFT code", "energy_above_hull_meV_per_atom": 0, "magnetic_order_without_4f_moments": "none"}, "notes_on_the_results": {"notes": ["As the Fermi level rises through the gap, the defect's charge goes from +1 to −1. (+1/−1) lies 1.99 eV above the valence-band top and 0.56 eV below the conduction-band bottom. It takes more than one electron at once (negative U), and there the charge 0 lies 0.11 eV higher.", "Counting from the valence-band top, the study from r²SCAN+rVV10's energies, in HSE06's gap of 2.2 eV, has (+1/0) at 1.50 eV; (0/−1) unsettled at 1.80 eV. That puts (+1/0) 0.69 eV below HSE06's conduction-band bottom. That study's energy at a charge of 0 isn't plain r²SCAN's, whose self-interaction tends to spread a carrier. The trapped electron's energy is taken from its orbital, as calculated in the same structure without that carrier. Not all of that study's levels are settled.", "At a charge of +1, it has 4 Te at 2.75 to 2.80 Å, where Cd had 4 Te at 2.78 to 2.85 Å. At a charge of −1, it has 4 Te at 2.90 to 3.11 Å and 1 Ho at 3.10 Å, where Cd had 4 Te at 2.78 to 2.85 Å, and lies 0.4 Å off the site.", "With self-interaction taken out, the study in r²SCAN traps an electron 0.69 eV from the conduction-band bottom, at a charge of 0. Methods can differ by half an eV or more on such a carrier, even on one structure.", "The remaining notes are on the crystal's structure and ground state.", "The ground state's band edges weren't searched for again with spin–orbit coupling, so its gap with that may be too wide."]}, "run_times": {"this_property": ["Our DFT code, r²SCAN DFPT permittivity and Born charges with their ground state (12 atoms, 48 k-points, 256-point k-mesh for the field's response in a reduced basis): 4.9 min on 16 vCPUs (AMD EPYC).", "Our DFT code, RPA@r²SCAN dielectric matrix at one q-point with its ground state (12 atoms, 3 k-points, 1,832 empty bands, 150 eV screening cutoff): 94 s on 16 vCPUs (Intel Xeon).", "Our DFT code, DD-RSH-CAM single point (12 atoms, 24 k-points): 2.3 min on 16 vCPUs (Intel Xeon).", "Our DFT code, DD-RSH-CAM's screened stand-in single point with band energies (12 atoms, 24 k-points, bands at 1 k-point): 4.4 min on 16 vCPUs (Intel Xeon).", "Our DFT code, r²SCAN single point, 2 runs (12 atoms): 14 s (24 k-points) and 29 s (120 k-points) on 4 vCPUs (Intel Xeon).", "Our DFT code, r²SCAN single point with band energies (12 atoms, 24 k-points, bands at 48 k-points): 6 s on 16 vCPUs (AMD EPYC).", "Our DFT code, r²SCAN single point with band energies, 2 runs (12 atoms): 20 s (24 k-points, bands at 8 k-points) and 31 s (81 k-points, bands at 4 k-points) on 4 vCPUs (Intel Xeon).", "Our DFT code, HSE06 single point with band energies (12 atoms, 24 k-points, bands at 1 k-point): 2.5 min on 16 vCPUs (AMD EPYC).", "Our DFT code, r²SCAN DFPT Γ-point phonons, permittivity and Born charges with their ground state (12 atoms, 48 k-points, 256-point k-mesh for the field's response in a reduced basis): 9.7 min on 16 vCPUs (AMD EPYC).", "pydefect, finite-size charge corrections, 16 runs: 2 to 4 s each on 4 vCPUs, summing to 35 s.", "Its runs, timed or not, include those on the perfect crystal, and the semilocal search for the defect's structures."]}}